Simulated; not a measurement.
{"formula": "MgV2Rh3Sb3", "space_group": "Cc", "property": "spin–orbit splittings at the band edges", "method": {"name": "r²SCAN with spin–orbit coupling", "program": "dft", "known_error": "In our tests on 11 semiconductors with no atom heavier than tellurium, r²SCAN's split-off energies were typically 5% under the measured ones (in Carrier and Wei, arXiv:cond-mat/0403409), while its gaps are usually too narrow, and its spin splittings have had only one test against measurement (Sakano et al., arXiv:1205.3005)."}, "notes": ["The bands, and so the gap, were made self-consistent with spin–orbit coupling, with no atom moved.", "Coordinates of k are in the reciprocal axes of the conventional cell."], "caution": "The crystal's structure or ground state is in some doubt; see the notes after the results.", "values": {"r²SCAN_gap_without_the_coupling_eV": 0.54, "r²SCAN_gap_with_the_coupling_eV": 0.53, "valence_top_at": "near k = (0.61, 0, −0.04)", "conduction_bottom_at": "zone-boundary point k = (0, 1, 0)", "valence_spin_splitting_meV": 15, "conduction_spin_splitting_meV": 0, "conduction_spin_splitting_coefficient_α_eV_Å": "under 0.05"}, "structure": {"cell": {"a": 7.439, "b": 12.838, "c": 7.46, "beta": 109.75}, "sites": [["Mg", "4a", 0, 0.0848, 0], ["V", "4a", 0.0016, 0.2507, 0.5075], ["V", "4a", 0.0066, 0.4163, 0.0076], ["Rh", "4a", 0.3617, 0.4041, 0.1123], ["Rh", "4a", 0.3724, 0.2395, 0.64], ["Rh", "4a", 0.3972, 0.0838, 0.1394], ["Sb", "4a", 0.2462, 0.0777, 0.7602], ["Sb", "4a", 0.2499, 0.2453, 0.2625], ["Sb", "4a", 0.2622, 0.4187, 0.7458]], "relaxed_in": "r²SCAN", "starting_structure": "a calculated one from the Open Quantum Materials Database"}, "ground_state": {"method": "r²SCAN", "program": "dft", "energy_above_hull_meV_per_atom": 0, "magnetic_order": "none"}, "notes_on_the_results": {"notes": ["Without the coupling, neither edge is a threefold level that lies clear of the other bands, so no split-off energy is given.", "Spins at the valence edge: the band's two branches lie 15 meV apart, with their spins along [0 1 0]. The edge is a valley away from the k-points at which time reversal makes them meet, so it has no linear coefficient. Of such points the band comes nearest to the edge at the zone-boundary point k = (0.5, 0.5, 0), 22 meV lower, near which its branches part by 2αk, with α of 0.09 eV Å roughly along [2 0 3], 0.07 roughly along [3 −1 −2], and next to nothing at right angles to both.", "Spins at the conduction edge: the band's two branches lie within 1 meV of each other. Near the zone-boundary point k = (0, 1, 0) they have no splitting that is linear in k, or one with a coefficient under 0.05 eV Å. The fit gives about 0.035, which is too small to be resolved here.", "The remaining notes are on the crystal's structure and ground state.", "Without spin–orbit coupling, a narrow gap in r²SCAN of a compound of Sb, Te, Hg or Tl can be too wide as well as too narrow."]}, "run_times": {"this_property": ["r²SCAN+SOC single point with band energies (18 atoms, 60 k-points, with a search for the band edges over many further k-points): 4.8 min on 16 vCPUs (Intel Xeon)."]}}